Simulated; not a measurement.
{"formula": "Ag5Al3", "space_group": "P1", "property": "Bader charges", "method": {"name": "r²SCAN, with Bader's analysis of the density", "program": "our DFT code", "known_error": "In our tests on over 100 crystals, our DFT code's and VASP's mean charges of an element differed by 0.01 e in the median, and by about 0.3 e at most, in perchlorates, where our DFT code's match a calculation with all the electrons."}, "notes": ["Sites are numbered by element in the order of the structure's list, and are given only where an element's atoms differ by 0.05 e or more.", "A Bader charge is not an oxidation state: in a salt it's usually smaller, and in an alloy it also counts how the atoms share the space.", "Our own script averages the atoms' charges, and gives any maximum of the density on a bond between two like atoms of a non-metal or metalloid to those atoms.", "Electrons between the atoms, as in an electride, count as an atom's unless the density has a maximum there."], "values": {"mean_charges_e": {"Ag": -0.53, "Al": 0.88}, "charges_of_unlike_sites_e": {"Ag1": -0.53, "Ag2": -0.51, "Ag3": -0.45, "Ag4": -0.63, "Ag5": -0.51}, "mean_basin_volumes_Å3": {"Ag": 19.0, "Al": 12.2}}, "structure": {"cell": {"a": 4.85, "b": 4.994, "c": 5.789, "alpha": 107.13, "beta": 89.78, "gamma": 101.09}, "sites": [["Ag", "1a", 0, 0, 0], ["Ag", "1a", 0.0044, 0.9908, 0.4866], ["Ag", "1a", 0.4857, 0.9598, 0.7366], ["Ag", "1a", 0.7211, 0.4849, 0.1147], ["Ag", "1a", 0.7368, 0.4692, 0.6102], ["Al", "1a", 0.2293, 0.4831, 0.8656], ["Al", "1a", 0.2349, 0.4898, 0.367], ["Al", "1a", 0.4962, 0.9822, 0.2385]], "relaxed_in": "r²SCAN", "starting_structure": "a calculated one from the Alexandria database"}, "ground_state": {"method": "r²SCAN", "program": "our DFT code", "energy_above_hull_meV_per_atom": 25, "magnetic_order": "none"}, "repeats": [{"of": "Bader's analysis", "report": ["The program critic2 divided VASP's r²SCAN density of our DFT code's structure among the atoms by Bader's method.", "Bader charges, in e, as each element's mean: Ag −0.53 and Al +0.88.", "Where an element's atoms differ, their charges by site are: Ag1 −0.53, Ag2 −0.52, Ag3 −0.45, Ag4 −0.64 and Ag5 −0.51."]}], "run_times": {"this_property": ["Our DFT code, r²SCAN single point with Bader charges (8 atoms, 700 k-points): 21 s on 16 vCPUs (AMD EPYC)."]}}